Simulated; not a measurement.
{"formula": "Ba3ZnTiWO9", "space_group": "P6_3mc", "property": "refractive index and optical absorption", "method": {"name": "r²SCAN by independent particles, moved to HSE06's gap, without excitons, local fields, phonons or spin–orbit coupling", "program": "dft", "known_error": "In our tests on 54 crystals with direct gaps over 1.2 eV, it missed the refractive index measured below the gap by 3% on average, while Abbe numbers were about a quarter too high, and absorption near the edge was often only half the measured."}, "notes": ["If p, d or f levels of W form a band edge, spin–orbit coupling mixes them, which can brighten a weak or forbidden transition, though not one that parity forbids, and can shrink the spread between polarisations.", "The onsets share the error of HSE06's gap. In our tests on 35 oxides of early transition metals to which it gave over 4 eV, HSE06's gap was always wider than the measured one, mostly an edge of absorption, by 1.0 eV on average.", "The remaining notes are on the crystal's structure and ground state.", "In a wide-gap oxide of Ti, V, Nb, Ta, Mo or W, the gap in r²SCAN is typically 0 to 15% below the measured edge of absorption, by our tests."], "caution": "Some of these results are doubtful; see the notes after them.", "values": {"refractive_index_at_long_wavelengths": 2.09, "electronic_permittivity": 4.38, "refractive_index_at_589_nm": 2.14, "refractive_index_at_589_nm_by_polarisation": {"across c": 2.15, "along c": 2.14}, "birefringence_at_long_wavelengths": 0.012, "birefringence_at_589_nm": 0.012, "abbe_number": 29, "onset_of_direct_absorption_at_1_per_μm_eV": 4.64, "onset_above_band_gap_eV": 0.23, "onset_of_direct_absorption_at_10_per_μm_eV": 4.93, "direct_absorption_at_589_nm_per_μm": 0, "efficiency_of_an_ideal_solar_cell_0.5_μm_thick_by_direct_absorption_percent": 0.0}, "structure": {"cell": {"a": 5.81, "c": 14.192}, "sites": [["Ba", "2a", 0, 0, 0], ["Ba", "2b", "1/3", "2/3", 0.1476], ["Ba", "2b", "1/3", "2/3", 0.8382], ["Zn", "2a", 0, 0, 0.2413], ["Ti", "2b", "1/3", "2/3", 0.6022], ["W", "2b", "1/3", "2/3", 0.4017], ["O", "6c", 0.1717, 0.8283, 0.662], ["O", "6c", 0.1741, 0.8259, 0.3329], ["O", "6c", 0.4823, 0.5177, 0.4925]], "relaxed_in": "r²SCAN", "starting_structure": "a calculated one from the Materials Project"}, "ground_state": {"method": "r²SCAN", "program": "dft", "energy_above_hull_meV_per_atom": 9, "magnetic_order": "none"}, "notes_on_the_results": {"notes": ["Every transition is moved up by 1.04 eV, which makes the least direct gap 4.41 eV, as in HSE06. That is also its band gap.", "The transition across r²SCAN's least direct gap, at Γ, is forbidden or nearly so: its Kane energy 2|p|²/m is under 0.01 eV. The first transition at that point whose mean Kane energy is 1 eV or more lies 0.90 eV higher.", "Some polarisation reaches 1 per μm at 4.61 eV, and at 4.73 eV all of them do, a spread of 0.11 eV. By axis, it is first reached at 4.61 eV across c and 4.73 eV along c.", "Up to 11 eV, the mean ε₂, smoothed, has peaks of 5.8 at 6.4 eV, 5.2 at 8.2 eV and 5.1 at 9.7 eV.", "Spin–orbit coupling, which is left out, narrows the least direct gap by 0.06 eV, and may move the onsets by as much."]}, "run_times": {"this_property": ["HSE06 single point with band energies (30 atoms, 32 k-points, bands at 2 k-points): 49 s on 16 vCPUs (AMD EPYC).", "r²SCAN single point with independent-particle optics, 2 runs (30 atoms, 50 k-points): 72 s (1 k-point for the optics, 97 empty bands) and 44 min (139 empty bands) on 4 vCPUs (AMD EPYC).", "Together these used 3.2 vCPU-hours."]}}